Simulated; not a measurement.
{"formula": "Cs2RbTlCl4", "space_group": "P2/m", "property": "refractive index and optical absorption", "method": {"name": "r²SCAN+rVV10 by independent particles, moved to HSE06's gap, without excitons, local fields, phonons or spin–orbit coupling", "program": "dft", "known_error": "In our tests on 54 crystals with direct gaps over 1.2 eV, it missed the refractive index measured below the gap by 3% on average, while Abbe numbers were about a quarter too high, and absorption near the edge was often only half the measured."}, "notes": ["If p, d or f levels of Tl form a band edge, spin–orbit coupling mixes them, which can shrink the spread between polarisations.", "The onsets share the error of HSE06's gap. In our tests on ten halides of Tl or Pb, HSE06 without spin–orbit coupling missed the measured gap by 0.3 eV on average, either way.", "In our tests on five halides of Tl or Pb, HSE06's gap with the coupling was 0.4 to 1.0 eV narrower than the measured one.", "Coordinates of k are in the reciprocal axes of the conventional cell.", "The remaining notes are on the crystal's structure and ground state.", "Without spin–orbit coupling, the gap in r²SCAN+rVV10 of a halide of Tl or Pb is typically about 10% too narrow.", "With spin–orbit coupling a gap in r²SCAN+rVV10 is usually too narrow, so it needn't be nearer the real one than the gap without."], "caution": "Some of these results are doubtful; see the notes after them.", "values": {"refractive_index_at_long_wavelengths": 1.69, "electronic_permittivity": 2.84, "refractive_index_at_589_nm": 1.72, "birefringence_at_long_wavelengths": 0.005, "birefringence_at_589_nm": 0.006, "abbe_number": 32, "onset_of_direct_absorption_at_1_per_μm_eV": 5.16, "onset_above_band_gap_eV": 0.2, "onset_of_direct_absorption_at_10_per_μm_eV": 5.68, "direct_absorption_at_589_nm_per_μm": 0, "efficiency_of_an_ideal_solar_cell_0.5_μm_thick_by_direct_absorption_percent": 0.0}, "structure": {"cell": {"a": 8.163, "b": 4.72, "c": 8.198, "beta": 109.39}, "sites": [["Cs", "1a", 0, 0, 0], ["Cs", "1e", 0.5, 0.5, 0], ["Rb", "1f", 0, 0.5, 0.5], ["Tl", "1g", 0.5, 0, 0.5], ["Cl", "2m", 0.2462, 0, 0.7309], ["Cl", "2n", 0.2588, 0.5, 0.2702]], "relaxed_in": "r²SCAN+rVV10", "starting_structure": "a calculated one from the Alexandria database"}, "ground_state": {"method": "r²SCAN+rVV10", "program": "dft", "energy_above_hull_meV_per_atom": 36, "magnetic_order": "none"}, "notes_on_the_results": {"notes": ["Every transition is moved up by 0.66 eV, which makes the least direct gap 5.10 eV, as in HSE06. The band gap in HSE06 is 4.96 eV, and without phonons nothing is absorbed between the two.", "The transition across r²SCAN+rVV10's least direct gap, at the zone-boundary point k = (0, 0, 0.5), is allowed: its Kane energy 2|p|²/m is 1.20 eV, as a mean over polarisations.", "Some polarisation reaches 1 per μm at 5.11 eV, and at 5.52 eV all of them do, a spread of 0.42 eV. The first polarisation lies at 31° from c and the last along b, 90° apart.", "Up to 12 eV, the mean ε₂, smoothed by 0.1 eV, has peaks of 4.4 at 6.9 eV and 3.2 at 10.6 eV.", "Spin–orbit coupling, which is left out, narrows the least direct gap by 0.25 eV, and may move the onsets by as much."]}, "run_times": {"this_property": ["HSE06 single point with band energies (8 atoms, 16 k-points, bands at 2 k-points): 17 s on 16 vCPUs (Intel Xeon).", "r²SCAN+rVV10 single point with independent-particle optics (8 atoms, 54 k-points, 85 bands, k·p interpolation between the k-points): 24 s on 4 vCPUs (AMD EPYC).", "r²SCAN+rVV10 single point with independent-particle optics (8 atoms, 54 k-points, 1 k-point for the optics, 24 empty bands): 18 s on 4 vCPUs (AMD EPYC).", "Together these used 7.3 vCPU-minutes."]}}